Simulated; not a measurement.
{"series": "Core levels after adsorption of BuOH on the close-packed faces of bare metals", "what_changes": "the metal", "about": "These values are gathered from the members' own records, and the series may have further members that aren't given here. A pair of members is compared in the methods that have both. The methods disagree on it if two put it in opposite orders, each by more than any stated margin, and it's otherwise too close to tell if one is within that margin. Signs are counted likewise. A percentage is null where the mean size is within the margin. Agreement between methods doesn't show that they're right.", "quantities": [{"quantity": "O 1s binding energy from the Fermi level, in eV", "methods_and_checks": ["Plane-wave PAW DFT in VASP 6.6.1, as the difference of total energies with and without a core hole, corrected on a surface for the hole's periodic images. Each functional takes the same structure, which r²SCAN+rVV10 in our DFT code relaxed, mostly from a learned potential's proposal. Each element's binding energies are tied to one measured line, so the functionals' agreement on their size shows little, and it's their changes between members that test them. The runs have a frozen core, and on our test molecules r²SCAN's 2p shifts of Al, Si, P and S were on average 6 to 7% larger than all-electron PySCF's, by up to 0.6 eV, and some metals' were off by as large a share or more. A small shift whose initial- and final-state parts nearly cancel can be off by a larger one. A member with unlike atoms of an element gives the sort that its note names. Unless the quantity names an element, that atom can be of another element from one member to the next, as the one that binds comes first. Outside metals each face has its own zero, its vacuum level, so a change of binding energy between faces includes that of their potentials, and spectra wouldn't show it as it stands. Members can differ in their site and coverage, and their own records have the known errors."], "members": [{"member": "bare Co(0001)", "note": "1s of O in BuOH, bonded to H and C, and to Co of the surface; its sort is unchecked against measurements", "r²SCAN": 533.03, "RPBE": 533.04, "PBEsol": 533.03}, {"member": "bare Cu(111)", "note": "1s of O in BuOH, bonded to H and C, and to Cu of the surface; its sort is unchecked against measurements", "r²SCAN": 532.87, "RPBE": 532.84, "PBEsol": 532.83}, {"member": "bare Mo(110)", "note": "1s of O in BuOH, bonded to H and C, and to Mo of the surface; its sort is unchecked against measurements", "r²SCAN": 533.51, "RPBE": 533.44, "PBEsol": 533.47}, {"member": "bare Ru(0001)", "note": "1s of O in BuOH, bonded to H and C, and to Ru of the surface; its sort is unchecked against measurements", "r²SCAN": 532.96, "RPBE": 532.91, "PBEsol": 532.93}, {"member": "bare W(110)", "note": "1s of O in BuOH, bonded to H and C, and to W of the surface; its sort is unchecked against measurements", "r²SCAN": 533.51, "RPBE": 533.49, "PBEsol": 533.54}], "agreement": {"margin": 0.1, "all methods": {"on_each_member's_sign": {"agree": 5, "disagree": 0}, "on_each_pair's_order": {"agree": 7, "disagree": 0, "too_close_to_tell": 3}}, "RPBE against r²SCAN": {"on_each_member's_sign": {"agree": 5, "disagree": 0}, "on_each_pair's_order": {"agree": 7, "disagree": 0, "too_close_to_tell": 3}, "mean_difference": -0.032, "mean_absolute_difference_as_percent_of_the_mean_size": 0.0, "mean_absolute_difference_in_changes_between_members_as_percent_of_their_mean_size": 10.4}, "PBEsol against r²SCAN": {"on_each_member's_sign": {"agree": 5, "disagree": 0}, "on_each_pair's_order": {"agree": 7, "disagree": 0, "too_close_to_tell": 3}, "mean_difference": -0.016, "mean_absolute_difference_as_percent_of_the_mean_size": 0.0, "mean_absolute_difference_in_changes_between_members_as_percent_of_their_mean_size": 9.8}}}, {"quantity": "shift from free BuOH's O bonded to H and C, in eV", "methods_and_checks": ["Plane-wave PAW DFT in VASP 6.6.1, as the difference of total energies with and without a core hole, corrected on a surface for the hole's periodic images. Each functional takes the same structure, which r²SCAN+rVV10 in our DFT code relaxed, mostly from a learned potential's proposal. Each element's binding energies are tied to one measured line, so the functionals' agreement on their size shows little, and it's their changes between members that test them. The runs have a frozen core, and on our test molecules r²SCAN's 2p shifts of Al, Si, P and S were on average 6 to 7% larger than all-electron PySCF's, by up to 0.6 eV, and some metals' were off by as large a share or more. A small shift whose initial- and final-state parts nearly cancel can be off by a larger one. A member with unlike atoms of an element gives the sort that its note names. Unless the quantity names an element, that atom can be of another element from one member to the next, as the one that binds comes first. Outside metals each face has its own zero, its vacuum level, so a change of binding energy between faces includes that of their potentials, and spectra wouldn't show it as it stands. Members can differ in their site and coverage, and their own records have the known errors."], "members": [{"member": "bare Co(0001)", "note": "1s of O in BuOH, bonded to H and C, and to Co of the surface; counted from free BuOH's O bonded to H and C; its sort is unchecked against measurements", "r²SCAN": -0.6, "RPBE": -0.78, "PBEsol": -0.57}, {"member": "bare Cu(111)", "note": "1s of O in BuOH, bonded to H and C, and to Cu of the surface; counted from free BuOH's O bonded to H and C; its sort is unchecked against measurements", "r²SCAN": -0.93, "RPBE": -1.15, "PBEsol": -0.96}, {"member": "bare Mo(110)", "note": "1s of O in BuOH, bonded to H and C, and to Mo of the surface; counted from free BuOH's O bonded to H and C; its sort is unchecked against measurements", "r²SCAN": -0.5, "RPBE": -0.71, "PBEsol": -0.49}, {"member": "bare Ru(0001)", "note": "1s of O in BuOH, bonded to H and C, and to Ru of the surface; counted from free BuOH's O bonded to H and C; its sort is unchecked against measurements", "r²SCAN": -0.63, "RPBE": -0.82, "PBEsol": -0.6}, {"member": "bare W(110)", "note": "1s of O in BuOH, bonded to H and C, and to W of the surface; counted from free BuOH's O bonded to H and C; its sort is unchecked against measurements", "r²SCAN": -0.21, "RPBE": -0.42, "PBEsol": -0.25}], "agreement": {"margin": 0.1, "all methods": {"on_each_member's_sign": {"agree": 5, "disagree": 0}, "on_each_pair's_order": {"agree": 8, "disagree": 0, "too_close_to_tell": 2}}, "RPBE against r²SCAN": {"on_each_member's_sign": {"agree": 5, "disagree": 0}, "on_each_pair's_order": {"agree": 8, "disagree": 0, "too_close_to_tell": 2}, "mean_difference": -0.202, "mean_absolute_difference_as_percent_of_the_mean_size": 35.2, "mean_absolute_difference_in_changes_between_members_as_percent_of_their_mean_size": 6.4}, "PBEsol against r²SCAN": {"on_each_member's_sign": {"agree": 5, "disagree": 0}, "on_each_pair's_order": {"agree": 8, "disagree": 0, "too_close_to_tell": 2}, "mean_difference": 0.0, "mean_absolute_difference_as_percent_of_the_mean_size": 4.9, "mean_absolute_difference_in_changes_between_members_as_percent_of_their_mean_size": 12.7}}}, {"quantity": "C 1s binding energy from the Fermi level, in eV", "methods_and_checks": ["Plane-wave PAW DFT in VASP 6.6.1, as the difference of total energies with and without a core hole, corrected on a surface for the hole's periodic images. Each functional takes the same structure, which r²SCAN+rVV10 in our DFT code relaxed, mostly from a learned potential's proposal. Each element's binding energies are tied to one measured line, so the functionals' agreement on their size shows little, and it's their changes between members that test them. The runs have a frozen core, and on our test molecules r²SCAN's 2p shifts of Al, Si, P and S were on average 6 to 7% larger than all-electron PySCF's, by up to 0.6 eV, and some metals' were off by as large a share or more. A small shift whose initial- and final-state parts nearly cancel can be off by a larger one. A member with unlike atoms of an element gives the sort that its note names. Unless the quantity names an element, that atom can be of another element from one member to the next, as the one that binds comes first. Outside metals each face has its own zero, its vacuum level, so a change of binding energy between faces includes that of their potentials, and spectra wouldn't show it as it stands. Members can differ in their site and coverage, and their own records have the known errors."], "members": [{"member": "bare Co(0001)", "note": "1s of C in BuOH, bonded to 2 H, O and C; its sort is unchecked against measurements", "r²SCAN": 286.46, "RPBE": 286.43, "PBEsol": 286.35}, {"member": "bare Cu(111)", "note": "1s of C in BuOH, bonded to 2 H, O and C; its sort is unchecked against measurements", "r²SCAN": 286.51, "RPBE": 286.46, "PBEsol": 286.37}, {"member": "bare Mo(110)", "note": "1s of C in BuOH, bonded to 2 H, O and C; its sort is unchecked against measurements", "r²SCAN": 286.82, "RPBE": 286.71, "PBEsol": 286.66}, {"member": "bare Ru(0001)", "note": "1s of C in BuOH, bonded to 2 H, O and C; its sort is unchecked against measurements", "r²SCAN": 286.41, "RPBE": 286.32, "PBEsol": 286.25}, {"member": "bare W(110)", "note": "1s of C in BuOH, bonded to 2 H, O and C; its sort is unchecked against measurements", "r²SCAN": 286.7, "RPBE": 286.63, "PBEsol": 286.6}], "agreement": {"margin": 0.1, "all methods": {"on_each_member's_sign": {"agree": 5, "disagree": 0}, "on_each_pair's_order": {"agree": 6, "disagree": 0, "too_close_to_tell": 4}}, "RPBE against r²SCAN": {"on_each_member's_sign": {"agree": 5, "disagree": 0}, "on_each_pair's_order": {"agree": 6, "disagree": 0, "too_close_to_tell": 4}, "mean_difference": -0.07, "mean_absolute_difference_as_percent_of_the_mean_size": 0.0, "mean_absolute_difference_in_changes_between_members_as_percent_of_their_mean_size": 18.9}, "PBEsol against r²SCAN": {"on_each_member's_sign": {"agree": 5, "disagree": 0}, "on_each_pair's_order": {"agree": 6, "disagree": 0, "too_close_to_tell": 4}, "mean_difference": -0.134, "mean_absolute_difference_as_percent_of_the_mean_size": 0.0, "mean_absolute_difference_in_changes_between_members_as_percent_of_their_mean_size": 16.0}}}, {"quantity": "shift from free BuOH's C bonded to 2 H, O and C, in eV", "methods_and_checks": ["Plane-wave PAW DFT in VASP 6.6.1, as the difference of total energies with and without a core hole, corrected on a surface for the hole's periodic images. Each functional takes the same structure, which r²SCAN+rVV10 in our DFT code relaxed, mostly from a learned potential's proposal. Each element's binding energies are tied to one measured line, so the functionals' agreement on their size shows little, and it's their changes between members that test them. The runs have a frozen core, and on our test molecules r²SCAN's 2p shifts of Al, Si, P and S were on average 6 to 7% larger than all-electron PySCF's, by up to 0.6 eV, and some metals' were off by as large a share or more. A small shift whose initial- and final-state parts nearly cancel can be off by a larger one. A member with unlike atoms of an element gives the sort that its note names. Unless the quantity names an element, that atom can be of another element from one member to the next, as the one that binds comes first. Outside metals each face has its own zero, its vacuum level, so a change of binding energy between faces includes that of their potentials, and spectra wouldn't show it as it stands. Members can differ in their site and coverage, and their own records have the known errors."], "members": [{"member": "bare Co(0001)", "note": "1s of C in BuOH, bonded to 2 H, O and C; counted from free BuOH's C bonded to 2 H, O and C; its sort is unchecked against measurements", "r²SCAN": -0.62, "RPBE": -0.79, "PBEsol": -0.65}, {"member": "bare Cu(111)", "note": "1s of C in BuOH, bonded to 2 H, O and C; counted from free BuOH's C bonded to 2 H, O and C; its sort is unchecked against measurements", "r²SCAN": -0.73, "RPBE": -0.93, "PBEsol": -0.81}, {"member": "bare Mo(110)", "note": "1s of C in BuOH, bonded to 2 H, O and C; counted from free BuOH's C bonded to 2 H, O and C; its sort is unchecked against measurements", "r²SCAN": -0.64, "RPBE": -0.84, "PBEsol": -0.7}, {"member": "bare Ru(0001)", "note": "1s of C in BuOH, bonded to 2 H, O and C; counted from free BuOH's C bonded to 2 H, O and C; its sort is unchecked against measurements", "r²SCAN": -0.63, "RPBE": -0.81, "PBEsol": -0.68}, {"member": "bare W(110)", "note": "1s of C in BuOH, bonded to 2 H, O and C; counted from free BuOH's C bonded to 2 H, O and C; its sort is unchecked against measurements", "r²SCAN": -0.47, "RPBE": -0.68, "PBEsol": -0.59}], "agreement": {"margin": 0.1, "all methods": {"on_each_member's_sign": {"agree": 5, "disagree": 0}, "on_each_pair's_order": {"agree": 3, "disagree": 0, "too_close_to_tell": 7}}, "RPBE against r²SCAN": {"on_each_member's_sign": {"agree": 5, "disagree": 0}, "on_each_pair's_order": {"agree": 5, "disagree": 0, "too_close_to_tell": 5}, "mean_difference": -0.192, "mean_absolute_difference_as_percent_of_the_mean_size": 31.1, "mean_absolute_difference_in_changes_between_members_as_percent_of_their_mean_size": 18.5}, "PBEsol against r²SCAN": {"on_each_member's_sign": {"agree": 5, "disagree": 0}, "on_each_pair's_order": {"agree": 3, "disagree": 0, "too_close_to_tell": 7}, "mean_difference": -0.068, "mean_absolute_difference_as_percent_of_the_mean_size": 11.0, "mean_absolute_difference_in_changes_between_members_as_percent_of_their_mean_size": 38.9}}}, {"quantity": "shift from free BuOH's C bonded to 2 H and 2 C, in eV", "methods_and_checks": ["Plane-wave PAW DFT in VASP 6.6.1, as the difference of total energies with and without a core hole, corrected on a surface for the hole's periodic images. Each functional takes the same structure, which r²SCAN+rVV10 in our DFT code relaxed, mostly from a learned potential's proposal. Each element's binding energies are tied to one measured line, so the functionals' agreement on their size shows little, and it's their changes between members that test them. The runs have a frozen core, and on our test molecules r²SCAN's 2p shifts of Al, Si, P and S were on average 6 to 7% larger than all-electron PySCF's, by up to 0.6 eV, and some metals' were off by as large a share or more. A small shift whose initial- and final-state parts nearly cancel can be off by a larger one. A member with unlike atoms of an element gives the sort that its note names. Unless the quantity names an element, that atom can be of another element from one member to the next, as the one that binds comes first. Outside metals each face has its own zero, its vacuum level, so a change of binding energy between faces includes that of their potentials, and spectra wouldn't show it as it stands. Members can differ in their site and coverage, and their own records have the known errors."], "members": [{"member": "bare Co(0001)", "note": "1s of C in BuOH, bonded to 2 H and 2 C; counted from free BuOH's C bonded to 2 H and 2 C (the mean of 2 such atoms, at 290.44 eV in r²SCAN, which lie from 290.39 to 290.48); its own record has a doubt; its sort is unchecked against measurements. With a hole in every cell the work function is under 2 eV, so the species probably draws too many electrons.", "r²SCAN": -0.47, "RPBE": -0.61, "PBEsol": -0.5}, {"member": "bare Cu(111)", "note": "1s of C in BuOH, bonded to 2 H and 2 C; counted from free BuOH's C bonded to 2 H and 2 C (the mean of 2 such atoms, at 290.44 eV in r²SCAN, which lie from 290.39 to 290.48); its own record has a doubt; its sort is unchecked against measurements. With a hole in every cell the work function is under 2 eV, so the species probably draws too many electrons.", "r²SCAN": -0.77, "RPBE": -0.93, "PBEsol": -0.84}, {"member": "bare Mo(110)", "note": "1s of C in BuOH, bonded to 2 H and 2 C; counted from free BuOH's C bonded to 2 H and 2 C (the mean of 2 such atoms, at 290.44 eV in r²SCAN, which lie from 290.39 to 290.48); its sort is unchecked against measurements", "r²SCAN": -0.63, "RPBE": -0.79, "PBEsol": -0.67}, {"member": "bare Ru(0001)", "note": "1s of C in BuOH, bonded to 2 H and 2 C; counted from free BuOH's C bonded to 2 H and 2 C (the mean of 2 such atoms, at 290.44 eV in r²SCAN, which lie from 290.39 to 290.48); its sort is unchecked against measurements", "r²SCAN": -0.76, "RPBE": -0.92, "PBEsol": -0.81}, {"member": "bare W(110)", "note": "1s of C in BuOH, bonded to 2 H and 2 C; counted from free BuOH's C bonded to 2 H and 2 C (the mean of 2 such atoms, at 290.44 eV in r²SCAN, which lie from 290.39 to 290.48); its sort is unchecked against measurements", "r²SCAN": -0.47, "RPBE": -0.64, "PBEsol": -0.57}], "agreement": {"margin": 0.1, "all methods": {"on_each_member's_sign": {"agree": 5, "disagree": 0}, "on_each_pair's_order": {"agree": 7, "disagree": 0, "too_close_to_tell": 3}}, "RPBE against r²SCAN": {"on_each_member's_sign": {"agree": 5, "disagree": 0}, "on_each_pair's_order": {"agree": 8, "disagree": 0, "too_close_to_tell": 2}, "mean_difference": -0.158, "mean_absolute_difference_as_percent_of_the_mean_size": 25.5, "mean_absolute_difference_in_changes_between_members_as_percent_of_their_mean_size": 6.7}, "PBEsol against r²SCAN": {"on_each_member's_sign": {"agree": 5, "disagree": 0}, "on_each_pair's_order": {"agree": 7, "disagree": 0, "too_close_to_tell": 3}, "mean_difference": -0.058, "mean_absolute_difference_as_percent_of_the_mean_size": 9.4, "mean_absolute_difference_in_changes_between_members_as_percent_of_their_mean_size": 19.1}}}, {"quantity": "shift from free BuOH's C bonded to 3 H and C, in eV", "methods_and_checks": ["Plane-wave PAW DFT in VASP 6.6.1, as the difference of total energies with and without a core hole, corrected on a surface for the hole's periodic images. Each functional takes the same structure, which r²SCAN+rVV10 in our DFT code relaxed, mostly from a learned potential's proposal. Each element's binding energies are tied to one measured line, so the functionals' agreement on their size shows little, and it's their changes between members that test them. The runs have a frozen core, and on our test molecules r²SCAN's 2p shifts of Al, Si, P and S were on average 6 to 7% larger than all-electron PySCF's, by up to 0.6 eV, and some metals' were off by as large a share or more. A small shift whose initial- and final-state parts nearly cancel can be off by a larger one. A member with unlike atoms of an element gives the sort that its note names. Unless the quantity names an element, that atom can be of another element from one member to the next, as the one that binds comes first. Outside metals each face has its own zero, its vacuum level, so a change of binding energy between faces includes that of their potentials, and spectra wouldn't show it as it stands. Members can differ in their site and coverage, and their own records have the known errors."], "members": [{"member": "bare Co(0001)", "note": "1s of C in BuOH, bonded to 3 H and C; counted from free BuOH's C bonded to 3 H and C; its own record has a doubt; its sort is unchecked against measurements. With a hole in every cell the work function is under 2 eV, so the species probably draws too many electrons.", "r²SCAN": -0.66, "RPBE": -0.78, "PBEsol": -0.69}, {"member": "bare Cu(111)", "note": "1s of C in BuOH, bonded to 3 H and C; counted from free BuOH's C bonded to 3 H and C; its own record has a doubt; its sort is unchecked against measurements. With a hole in every cell the work function is under 2 eV, so the species probably draws too many electrons.", "r²SCAN": -0.93, "RPBE": -1.08, "PBEsol": -0.98}, {"member": "bare Mo(110)", "note": "1s of C in BuOH, bonded to 3 H and C; counted from free BuOH's C bonded to 3 H and C; its own record has a doubt; its sort is unchecked against measurements. With a hole in every cell the work function is under 2 eV, so the species probably draws too many electrons.", "r²SCAN": -0.92, "RPBE": -1.07, "PBEsol": -0.94}, {"member": "bare Ru(0001)", "note": "1s of C in BuOH, bonded to 3 H and C; counted from free BuOH's C bonded to 3 H and C; its sort is unchecked against measurements", "r²SCAN": -0.94, "RPBE": -1.09, "PBEsol": -0.98}, {"member": "bare W(110)", "note": "1s of C in BuOH, bonded to 3 H and C; counted from free BuOH's C bonded to 3 H and C; its own record has a doubt; its sort is unchecked against measurements. With a hole in every cell the work function is under 2 eV, so the species probably draws too many electrons.", "r²SCAN": -0.73, "RPBE": -0.89, "PBEsol": -0.81}], "agreement": {"margin": 0.1, "all methods": {"on_each_member's_sign": {"agree": 5, "disagree": 0}, "on_each_pair's_order": {"agree": 6, "disagree": 0, "too_close_to_tell": 4}}, "RPBE against r²SCAN": {"on_each_member's_sign": {"agree": 5, "disagree": 0}, "on_each_pair's_order": {"agree": 6, "disagree": 0, "too_close_to_tell": 4}, "mean_difference": -0.146, "mean_absolute_difference_as_percent_of_the_mean_size": 17.5, "mean_absolute_difference_in_changes_between_members_as_percent_of_their_mean_size": 10.5}, "PBEsol against r²SCAN": {"on_each_member's_sign": {"agree": 5, "disagree": 0}, "on_each_pair's_order": {"agree": 6, "disagree": 0, "too_close_to_tell": 4}, "mean_difference": -0.044, "mean_absolute_difference_as_percent_of_the_mean_size": 5.3, "mean_absolute_difference_in_changes_between_members_as_percent_of_their_mean_size": 18.4}}}, {"quantity": "shift from the substrate's own line, of a surface atom that the species has changed, in eV", "methods_and_checks": ["Plane-wave PAW DFT in VASP 6.6.1, as the difference of total energies with and without a core hole, corrected on a surface for the hole's periodic images. Each functional takes the same structure, which r²SCAN+rVV10 in our DFT code relaxed, mostly from a learned potential's proposal. Each element's binding energies are tied to one measured line, so the functionals' agreement on their size shows little, and it's their changes between members that test them. The runs have a frozen core, and on our test molecules r²SCAN's 2p shifts of Al, Si, P and S were on average 6 to 7% larger than all-electron PySCF's, by up to 0.6 eV, and some metals' were off by as large a share or more. A small shift whose initial- and final-state parts nearly cancel can be off by a larger one. A member with unlike atoms of an element gives the sort that its note names. Unless the quantity names an element, that atom can be of another element from one member to the next, as the one that binds comes first. Outside metals each face has its own zero, its vacuum level, so a change of binding energy between faces includes that of their potentials, and spectra wouldn't show it as it stands. Members can differ in their site and coverage, and their own records have the known errors."], "members": [{"member": "bare Co(0001)", "note": "2p3/2 of surface Co bonded to 9 Co, and to O of the species; its own record has a doubt; its sort is unchecked against measurements", "r²SCAN": -0.11, "RPBE": -0.15, "PBEsol": -0.14}, {"member": "bare Cu(111)", "note": "2p3/2 of surface Cu bonded to 9 Cu, and to O of the species; its sort is unchecked against measurements", "r²SCAN": -0.37, "RPBE": -0.37, "PBEsol": -0.37}, {"member": "bare Mo(110)", "note": "3d5/2 of surface Mo bonded to 10 Mo, and to O of the species; its sort is unchecked against measurements", "r²SCAN": 0.02, "RPBE": -0.02, "PBEsol": 0.0}, {"member": "bare Ru(0001)", "note": "3d5/2 of surface Ru bonded to 9 Ru, and to O of the species; its sort is unchecked against measurements", "r²SCAN": -0.17, "RPBE": -0.18, "PBEsol": -0.14}, {"member": "bare W(110)", "note": "4f7/2 of surface W bonded to 10 W, and to O of the species; its sort is unchecked against measurements", "r²SCAN": 0.04, "RPBE": 0.03, "PBEsol": 0.05}], "agreement": {"margin": 0.1, "all methods": {"on_each_member's_sign": {"agree": 3, "disagree": 0, "too_close_to_tell": 2}, "on_each_pair's_order": {"agree": 8, "disagree": 0, "too_close_to_tell": 2}}, "RPBE against r²SCAN": {"on_each_member's_sign": {"agree": 3, "disagree": 0, "too_close_to_tell": 2}, "on_each_pair's_order": {"agree": 8, "disagree": 0, "too_close_to_tell": 2}, "mean_difference": -0.02, "mean_absolute_difference_as_percent_of_the_mean_size": 14.1, "mean_absolute_difference_in_changes_between_members_as_percent_of_their_mean_size": 10.9}, "PBEsol against r²SCAN": {"on_each_member's_sign": {"agree": 3, "disagree": 0, "too_close_to_tell": 2}, "on_each_pair's_order": {"agree": 8, "disagree": 0, "too_close_to_tell": 2}, "mean_difference": -0.002, "mean_absolute_difference_as_percent_of_the_mean_size": 12.7, "mean_absolute_difference_in_changes_between_members_as_percent_of_their_mean_size": 14.9}}}]}